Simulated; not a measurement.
{"formula": "Sn7GeO16", "space_group": "Immm", "property": "core-level binding energy in X-ray photoemission", "of": {"line": "O 1s"}, "method": {"name": "HSE06 without the valence electrons' spin–orbit coupling, with a core electron taken out of one atom in a supercell of 96 atoms, and the valence electrons relaxed (ΔSCF)", "program": "dft", "known_error": "In our tests without moments, this calculation in HSE06 missed 25 measured lines of B to Ti by 0.45 eV on average, mostly on the low side."}, "notes": ["The hole leaves the supercell charged. The DFT code adds 0.46 eV for its periodic images, with the electrons' permittivity of 4.0 to 4.4 that it gives in r²SCAN.", "Counted from the valence band's top, an energy tells as much of that top as of the atom's charge, and a spectrum that is counted from the Fermi level would lie higher.", "The sites of O are numbered as the structure lists them, and a value without a site is the mean over its atoms.", "The energies are the calculation's own, with no measured line to set their scale. In the supercell, the DFT code's search for a lower state of the electrons was off. Satellites, vibrations and surfaces are left out.", "The remaining notes are on the crystal's structure and ground state.", "The gap of an oxide of Zn, Cd, In or tetravalent Sn in r²SCAN is often half the real one."], "values": {"binding_energy_from_the_valence_band_top_eV": 527.03, "binding_energy_from_the_valence_band_top_by_site_eV": {"O1": 527.07, "O2": 526.94, "O3": 527.05, "O4": 526.98, "O5": 527.11}, "counted_from": "the valence band's top"}, "structure": {"cell": {"a": 6.671, "b": 6.682, "c": 12.634}, "sites": [["Sn", "2a", 0, 0, 0], ["Sn", "4i", 0, 0, 0.2544], ["Sn", "4j", 0.5, 0, 0.1233], ["Sn", "4j", 0.5, 0, 0.3765], ["Ge", "2c", 0.5, 0.5, 0], ["O", "4e", 0.3035, 0, 0], ["O", "4f", 0.2051, 0.5, 0], ["O", "8l", 0, 0.1872, 0.3849], ["O", "8l", 0, 0.1944, 0.1268], ["O", "8m", 0.3064, 0, 0.2491]], "relaxed_in": "r²SCAN", "starting_structure": "an ordered model of a disordered alloy, made by putting other elements into a structure from the Materials Project or the Crystallography Open Database and relaxing it with the learned potential PET-OMat"}, "ground_state": {"method": "r²SCAN", "program": "dft", "energy_above_hull_meV_per_atom": 20, "magnetic_order": "none"}, "notes_on_the_results": {"notes": ["The same calculation in plain r²SCAN gives a mean of 528.58 eV. Part of that difference is the core's own, and alike in all of the element's crystals."]}, "run_times": {"this_property": ["HSE06 single point (24 atoms, 32 k-points): 32 s on 16 vCPUs (AMD EPYC).", "r²SCAN DFPT permittivity and Born charges with their ground state (24 atoms, 72 k-points, further k-points of its own for the field's response): 77 s on 16 vCPUs (AMD EPYC).", "pydefect, image-charge correction: 2 s on 4 vCPUs (Intel Xeon).", "HSE06 ΔSCF core-level binding energy from a ground state and a spin-polarised core-hole run, 5 runs (96 atoms, 8 k-points): 49 to 63 min each on 32 vCPUs (Intel Xeon), summing to 4.7 h.", "r²SCAN single point (24 atoms, 32 k-points): 16 s on 4 vCPUs (AMD EPYC).", "r²SCAN ΔSCF core-level binding energy from a ground state and a spin-polarised core-hole run, 5 runs (96 atoms, 8 k-points): 2.5 to 3.4 min each on 16 vCPUs (AMD EPYC), summing to 15 min.", "Together these used 156 vCPU-hours."]}}